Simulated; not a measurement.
{"formula": "Ca2Pt4Zn3Ge", "space_group": "P-4m2", "property": "relaxed structure and formation energy", "method": {"name": "r²SCAN", "program": "our DFT code", "known_error": "On alloys and other crystals with few anions or none in our tests, it missed measured formation enthalpies by 0.05 eV per atom and volumes by 1.5% on average. Its competing phases and elements may have used any of our builds. Put on one zero, their energies agreed within 0.13 meV per atom in nine of ten, but about one magnetic run in fifty ended in another state."}, "notes": ["A learned potential took the relaxation's first steps, and DFT finished it. No distortion of lower symmetry was looked for, except any that an order of spins or orbitals brings, so the crystal may be unstable against one.", "The values with spin–orbit coupling rest on a further run, with no atom moved. All the others leave it out. In our tests on six compounds, our DFT code and VASP differed by 0.01 eV per atom on average in the coupling's effect on the formation energy.", "The hull is built from a list of measured and predicted phases of these elements, in the same method. Most of those were relaxed by a learned potential and then loosely by DFT, which in a few left the potential's cell as it was.", "In our tests the cohesive energies of 22 transition metals missed by 0.4 eV per atom on average, and a compound carries its elements' errors in proportion.", "The states at the Fermi level are averaged over about 0.1 eV.", "A label such as Pt1 counts that element's sites, in the structure's order.", "The formation energy is relative to fcc Ca, fcc Pt, hcp Zn and diamond Ge.", "Our list of phases has no other structure of this formula, so none was compared."], "structure": {"cell": {"a": 4.216, "c": 10.419}, "sites": [["Ca", "2g", 0, 0.5, 0.2391], ["Pt", "1a", 0, 0, 0], ["Pt", "1b", 0.5, 0.5, 0], ["Pt", "2g", 0, 0.5, 0.6295], ["Zn", "1c", 0.5, 0.5, 0.5], ["Zn", "2g", 0, 0.5, 0.8667], ["Ge", "1d", 0, 0, 0.5]], "relaxed_in": "r²SCAN", "before_relaxation": {"source": "a calculated one from the Alexandria database", "space_group": "P-4m2", "cell": {"a": 4.221, "c": 10.692}, "sites": [["Ca", "2g", 0, 0.5, 0.2385], ["Pt", "1a", 0, 0, 0], ["Pt", "1b", 0.5, 0.5, 0], ["Pt", "2g", 0, 0.5, 0.6319], ["Zn", "1c", 0.5, 0.5, 0.5], ["Zn", "2g", 0, 0.5, 0.8649], ["Ge", "1d", 0, 0, 0.5]]}}, "values": {"formation_energy_eV_per_atom": -0.773, "energy_above_hull_meV_per_atom": 50, "cohesive_energy_eV_per_atom": 4.29, "band_gap_eV": 0.0, "states_at_fermi_level_per_eV_per_atom": 0.34, "unenhanced_sommerfeld_coefficient_mJ_per_K2_per_mol_of_atoms": 0.8, "density_g_per_cm3": 10.12, "volume_Å3_per_atom": 18.52, "magnetic_order": "none", "formation_energy_with_spin_orbit_eV_per_atom": -0.746, "band_gap_with_spin_orbit_eV": 0.0, "states_at_fermi_level_with_spin_orbit_per_eV_per_atom": 0.34, "dimensions_of_bonding": 3, "is_polar": false, "nearest_neighbours_Å": {"Pt–Zn": 2.47, "Pt–Ge": 2.5, "Ca–Zn": 3.18}, "neighbours": {"Ca": "6 Zn (4 at 3.18 and 2 at 3.44 Å), 8 Pt (4 at 3.26 and 4 at 3.28 Å) and 2 Ge at 3.44 Å", "Pt1 and Pt2": "4 Zn at 2.52 Å, 4 Pt at 2.98 Å and 4 Ca at 3.26 Å [distorted cuboctahedron]", "Pt3": "3 Zn (1 at 2.47 and 2 at 2.50 Å), 2 Ge at 2.50 Å and 4 Ca at 3.28 Å", "Zn1": "4 Pt at 2.50 Å, 4 Ge at 2.98 Å and 4 Ca at 3.44 Å [distorted cuboctahedron]", "Zn2": "5 Pt (1 at 2.47 and 4 at 2.52 Å) and 4 Ca at 3.18 Å", "Ge": "4 Pt at 2.50 Å, 4 Zn at 2.98 Å and 4 Ca at 3.44 Å [distorted cuboctahedron]"}, "lowest_mixture_of_other_formulas": [{"formula": "Ca4Pt4Ge3", "space_group": "C2/c", "share_of_atoms": 0.367, "formation_energy_eV_per_atom": -1.022, "structure_is_by_analogy": true}, {"formula": "CaPt2Zn3", "space_group": "P6/mmm", "share_of_atoms": 0.3, "formation_energy_eV_per_atom": -0.729, "structure_is_by_analogy": true}, {"formula": "PtZn", "space_group": "P4/mmm", "share_of_atoms": 0.267, "formation_energy_eV_per_atom": -0.632, "structure_is_from": "the Materials Project"}, {"formula": "CaPt2Zn", "space_group": "R-3m", "share_of_atoms": 0.067, "formation_energy_eV_per_atom": -0.917, "structure_is_by_analogy": true}], "energy_above_that_mixture_meV_per_atom": 50}, "notes_on_the_results": {"notes": ["No lower state came from starting with parallel or opposed spins."]}, "run_times": {"relaxation_and_ground_state": ["The learned potential PET-MAD, first guess at the structure, which DFT may not use (10 atoms): 12 s on 4 vCPUs (AMD EPYC).", "Our DFT code, r²SCAN single point, 9 runs (10 atoms): from 14 s (216 k-points, light settings) to 32 s (196 k-points, spin-polarised, light settings) on 4 vCPUs (AMD EPYC), summing to 3.4 min.", "Our DFT code, r²SCAN single point, 3 runs (20 atoms, spin-polarised, light settings): from 17 s (98 k-points) to 30 s (108 k-points) on 16 vCPUs (AMD EPYC), summing to 65 s.", "Our DFT code, r²SCAN relaxation (10 atoms, 196 k-points, 5 steps): 28 s on 4 vCPUs (AMD EPYC).", "Our DFT code, r²SCAN relaxation (10 atoms, 486 k-points, 5 steps): 16 s on 16 vCPUs (AMD EPYC).", "Our DFT code, r²SCAN single point with band energies (10 atoms, 256 k-points, bands at 126 k-points): 14 s on 16 vCPUs (AMD EPYC).", "Our DFT code, r²SCAN single point with density of states (10 atoms, 147 k-points, 1,176-point k-mesh for the density of states): 29 s on 4 vCPUs (AMD EPYC).", "Our DFT code, r²SCAN+SOC single point with density of states (10 atoms, 147 k-points, 1,176-point k-mesh for the density of states): 38 s on 16 vCPUs (AMD EPYC).", "Together these used 54 vCPU-minutes."]}}